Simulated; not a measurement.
{"formula": "K3NaO(NO2)2", "space_group": "Immm", "property": "effective masses", "method": {"name": "r²SCAN without spin–orbit coupling or phonons, as the bare bands' conductivity masses, averaged over each edge's carriers at 300 K", "program": "The DFT code and BoltzTraP2 26.3.1"}, "notes": ["A carrier's mass is the harmonic mean over directions.", "The distance to the next band is the least at one k-point, among the states within 0.1 eV of the edge.", "Values are capped at 50 mₑ. A heavier mass is only rough, and the interpolation's noise can make it far too light.", "Coordinates of k are in the reciprocal axes of the conventional cell."], "caution": "Some of these results are doubtful; see the notes after them.", "structure": {"cell": {"a": 4.456, "b": 5.493, "c": 16.077}, "sites": [["K", "2a", 0, 0, 0], ["K", "4j", 0.5, 0, 0.3366], ["Na", "2c", 0.5, 0.5, 0], ["N", "4j", 0.5, 0, 0.1231], ["O", "2d", 0.5, 0, 0.5], ["O", "8l", 0, 0.3064, 0.3354]], "relaxed_in": "r²SCAN", "starting_structure": "a calculated one, made by putting other elements into a structure from the Materials Project or the Crystallography Open Database and relaxing it with the learned potential PET-OMat"}, "values": {"electron_mass_mₑ": 6.5, "electron_masses_by_direction_mₑ": {"along a": 4.7, "along b": 5.0, "along c": 23}, "electron_density_of_states_mass_mₑ": 7.4, "effective_density_of_conduction_states_at_300_K_per_cm3": 5.1e+20, "conduction_bottom_at": "near k = (0.45, 0, 0.95)", "distance_to_the_next_conduction_band_eV": 0.01, "hole_mass_mₑ": 2.7, "hole_masses_by_direction_mₑ": {"along b": 0.9, "along a": "over 50", "along c": "over 50"}, "hole_density_of_states_mass_mₑ": 10, "effective_density_of_valence_states_at_300_K_per_cm3": 8.1e+20, "valence_top_at": "zone-boundary point k = (0.5, 0, 0.5)", "distance_to_the_next_valence_band_eV": 0.06}, "ground_state": {"method": "r²SCAN", "program": "dft", "energy_above_hull_meV_per_atom": 55, "magnetic_order": "none"}, "notes_on_the_results": {"notes": ["The valence band comes within 0.02 eV of its top at a point near k = (0.45, 0, 0.95) too.", "Holes, whose edge lies at the zone-boundary point k = (0.5, 0, 0.5): 0.90 mₑ along b, 130 along a and 530 along c, with a harmonic mean of 2.68. Their band comes within 0.02 eV of that edge at a point near k = (0.45, 0, 0.95), where the gap counts as direct. Their density-of-states mass, with all bands and valleys, is 10.1 mₑ. At the edge's own wavevector, the next band lies 0.16 eV lower. Among the states within 0.1 eV of the edge, that vertical distance falls to about 0.06 eV.", "The gap of these bands, 0.67 eV, is well under HSE06's with spin–orbit coupling, 1.99, so their edges may be other states than the real ones, or have other shapes.", "The remaining notes are on the crystal's structure and ground state.", "At its size, the gap in r²SCAN is typically 20 to 40% too narrow, by our tests, and can be under half the real one."], "on_the_method": {"known_error": "We have no test on bands as narrow as its electrons', whose masses depend strongly on the functional, and whose real carriers often hop as small polarons."}}, "run_times": {"this_property": ["r²SCAN single point with band energies, 2 runs (11 atoms, 144 k-points): 8 s (bands at 2 k-points) and 15 s (bands at 59 k-points) on 4 vCPUs (Intel Xeon).", "r²SCAN single point with band energies, 4 runs (11 atoms, 144 k-points): from 4 s (bands at 247 k-points) to 12 s (bands at 320 k-points) on 16 vCPUs, summing to 31 s.", "BoltzTraP2, band interpolation and Boltzmann transport (11 atoms, 5 bands, 558 irreducible k-points): 6 s on 4 vCPUs (AMD EPYC).", "Together these used 10 vCPU-minutes."]}}